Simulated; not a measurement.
{"formula": "Rh2ZnSn2", "space_group": "P4/mbm", "property": "band gap", "method": {"name": "HSE06, without phonons or spin–orbit coupling", "program": "dft", "known_error": "In our tests HSE06 closed several narrow gaps, of up to 0.3 eV, and an optical one of 0.75 eV. A zero can also be false where the real crystal has a lower symmetry."}, "structure": {"cell": {"a": 6.982, "c": 3.574}, "sites": [["Rh", "4g", 0.1494, 0.6494, 0], ["Zn", "2a", 0, 0, 0], ["Sn", "4h", 0.3472, 0.8472, 0.5]], "relaxed_in": "r²SCAN", "starting_structure": "a calculated one from the Alexandria database"}, "values": {"band_gap_eV": 0.0, "band_gap_with_spin_orbit_eV": null}, "ground_state": {"method": "r²SCAN", "program": "dft", "energy_above_hull_meV_per_atom": 112, "band_gap_eV": 0.0, "band_gap_with_spin_orbit_eV": 0.0, "magnetic_order": "none"}, "notes_on_the_results": {"notes": ["HSE06 with spin–orbit coupling wasn't run, since so plain a metal would have no gap with it either."]}, "run_times": {"this_property": ["HSE06 single point with band energies (10 atoms, 108 k-points, bands at 8 k-points): 24 s on 16 vCPUs (Intel Xeon)."]}}